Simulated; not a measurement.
{"formula": "BaTi8O16", "space_group": "P-1", "property": "surface energy and band edges", "of": {"face": "(0 1 0)", "terminations": ["Ba, with 2 O at 0.28 Å beneath it as cut", "2 O, with 2 Ti at 1.04 Å beneath it as cut"]}, "method": {"name": "r²SCAN+U (U = 1.4 eV on Ti) on a slab", "program": "dft", "known_error": "Magnets with a gap are untested, and on ten faces of other crystals ionisation energies were on average 0.8 eV too low in r²SCAN and 0.4 eV off in HSE06, and up to 1.7 and 1.1 too low. No slab in those tests had a U."}, "notes": ["The slab was started in the crystal's magnetic order, and no other was tried at the face.", "The moments are sizes, for each element's outermost atoms, however deep those lie. Each is within a sphere whose radius is about 0.4 of its atom's shortest bond, so a change in that bond at the face changes the value by that alone.", "The cut breaks 11.5 Ba–O (2.89 to 3.18 Å) and 9.2 Ti–O (2.01 to 2.08 Å) bonds per nm², for the two new faces together.", "The slab's two sides differ, so its energy and stress are their means, and any pair of numbers is in the order of the terminations.", "The slab is bare and stoichiometric. A learned potential (PET-OMat) chose its cut and starting positions, from which r²SCAN+U relaxed it, with its middle held. A reconstruction may have been missed.", "The remaining notes are on the crystal's structure and ground state.", "r²SCAN+U can choose the wrong magnetic order, or give one to a crystal that really has none.", "A U can give moments to a compound with one d electron that really has none, as it does the metal SrVO₃, and VO₂, whose ions really pair."], "caution": "Some of these results are doubtful; see the notes after them.", "structure": {"cell": {"a": 5.961, "b": 7.241, "c": 7.427, "alpha": 89.74, "beta": 78.45, "gamma": 78.26}, "sites": [["Ba", "1a", 0, 0, 0], ["Ti", "2i", 0.0716, 0.5082, 0.1797], ["Ti", "2i", 0.17, 0.808, 0.5109], ["Ti", "2i", 0.3415, 0.1812, 0.4618], ["Ti", "2i", 0.4178, 0.4886, 0.8203], ["O", "2i", 0.0258, 0.2996, 0.6168], ["O", "2i", 0.1482, 0.0382, 0.3587], ["O", "2i", 0.1517, 0.6478, 0.7161], ["O", "2i", 0.1612, 0.3508, 0.9505], ["O", "2i", 0.3135, 0.6408, 0.0531], ["O", "2i", 0.3288, 0.3662, 0.2882], ["O", "2i", 0.3478, 0.9585, 0.6391], ["O", "2i", 0.4812, 0.6964, 0.3904]], "relaxed_in": "r²SCAN+U (U = 1.4 eV on Ti)", "starting_structure": "a calculated one from the Alexandria database", "slab": {"atoms": 150, "thickness_A": 21.3, "surface_cell": {"a": 7.43, "b": 11.92, "gamma": 78.4}}}, "values": {"mean_surface_energy_J_per_m2": 0.87, "ionisation_energy_eV": [2.43, 5.65], "electron_affinity_eV": [1.82, 5.04], "mean_tensile_surface_stress_averaged_over_directions_N_per_m": 0.4, "outer_atoms_move_out_from_slab_middle_A": [{"Ba": -0.47}, {"O": 0.01}], "moment_within_spheres_of_topmost_atoms_μB": [{"Ti": {"least": 0.01, "greatest": 0.62}}, {"Ti": 0.01}], "their_moment_within_spheres_in_the_crystal_μB": [{"Ti": 0.02}, {"Ti": 0.02}]}, "ground_state": {"method": "r²SCAN+U", "program": "dft", "energy_above_hull_meV_per_atom": 3, "magnetic_order": "antiferromagnetic"}, "notes_on_the_results": {"notes": ["A calculation of the band edges in HSE06 failed.", "In the slab's middle, the orbitals that have a U started from the crystal's own filling. Near its faces they went on from a thinner slab's, which had started from that too. The free atoms were slightly shaken. Some or all of the outer Ti ions ended in another filling than the crystal's. The outer ions' other fillings weren't searched, and one may lie lower.", "Another cut of this face gives 0.81 J/m²."]}, "run_times": {"this_property": ["The learned potential PET-OMat, first guess at the structure, which DFT may not use (50 atoms): 58 s on 4 vCPUs (AMD EPYC).", "The learned potential PET-OMat, screening and relaxations of candidate slabs, 7 runs: from 8 s (at most 96 atoms) to 19 min (at most 200 atoms, 14 faces) on 16 vCPUs, summing to 37 min.", "r²SCAN+U relaxation in a fixed cell, 2 runs (spin-polarised, cell with vacuum): 17 min (100 atoms, 8 k-points, 27 steps) and 57 min (200 atoms, 4 k-points, 20 steps) on 32 vCPUs.", "r²SCAN+U relaxation in a fixed cell, 8 runs (spin-polarised): from 4.5 min (50 atoms, 60 k-points, 8 steps) to 19 min (100 atoms, 8 k-points, cell with vacuum, 11 steps) on 16 vCPUs (AMD EPYC), summing to 83 min.", "r²SCAN+U single point, 14 runs (spin-polarised): from 35 s (50 atoms, 60 k-points) to 38 min (150 atoms, 12 k-points, cell with vacuum) on 16 vCPUs (AMD EPYC), summing to 2.0 h.", "r²SCAN+U single point with band energies, 4 runs (spin-polarised): from 18 s (50 atoms, 18 k-points, bands at 1 k-point) to 14 min (150 atoms, 12 k-points, bands at 17 k-points, cell with vacuum) on 16 vCPUs (AMD EPYC), summing to 27 min.", "HSE06 single point with band energies (50 atoms, 18 k-points, bands at 3 k-points, spin-polarised): 2.4 min on 32 vCPUs (AMD EPYC).", "HSE06 single point, with its SCF unconverged (100 atoms, 6 k-points, spin-polarised, cell with vacuum): 24 min on 32 vCPUs (AMD EPYC).", "HSE06 single point, unfinished (100 atoms, 6 k-points, spin-polarised, cell with vacuum): 20 h on 32 vCPUs (AMD EPYC).", "HSE06 single point (100 atoms, 6 k-points, spin-polarised, cell with vacuum): 5.3 h on 32 vCPUs (Intel Xeon).", "Together these used 934 vCPU-hours.", "These runs were for 5 cuts of its faces together."]}}